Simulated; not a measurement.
{"series": "A film of wurtzite AlN (0001), at the polar bulk's lattice, between Al(111) electrodes", "what_changes": "the film's thickness", "about": "These values are gathered from the members' own records, and the series may have further members that aren't given here. A pair of members is compared in the methods that have both. The methods disagree on it if two put it in opposite orders, each by more than any stated margin, and it's otherwise too close to tell if one is within that margin. Signs are counted likewise. A percentage is null where the mean size is within the margin. Agreement between methods doesn't show that they're right.", "quantities": [{"quantity": "the electron barrier at the top electrode, with the polarisation pointing towards it, with HSE06's band edges, in eV", "methods_and_checks": ["Each is a shorted, periodic stack at 0 K, relaxed in r²SCAN+rVV10 in VASP from one domain, with interfaces that the learned potential PET-MAD proposed. The other methods are single points on that structure. The electrodes are strained onto the film, by amounts and in cells that can differ between members. An alloy is one ordered arrangement. A stack with an electrode of pure Fe, Co or Ni has collinear spin, and any other has no spin, even if it's magnetic. A barrier is the distance from the Fermi level to the film's band edge, extrapolated to its outermost cations along the straight line of the electrostatic potential at its middle's atoms, whose slope is the field. In a polar (001) fluorite that line is fitted with a tail from each face, which falls to 31% a plane, so its field is the one that the middle would have without the faces' distortions. The values with HSE06's edges are r²SCAN+rVV10's, moved by HSE06's shift of the edge in the film's bulk, so for one bulk their changes are r²SCAN+rVV10's own. These ideal interfaces miss our marks against measured ones, which are rough, oxidised and full of defects. Our 52 barriers with HSE06's edges are a mean of 0.6 eV (28%) off, counting three that we couldn't calculate as wholly wrong, and their changes between electrodes 0.47 eV (94%), with 71% of signs right. In GaN the Fermi level always came out too near the valence band, by up to 1.2 eV. In our own tests, HSE06 in the whole stack differed from its edges alone by a mean of 0.15 eV, and by up to 0.7 (25%). An electrode twice as thick moved two stacks' barriers by up to 0.07 eV (3%), and Quantum ESPRESSO matched VASP's PBEsol barriers to a mean of 0.01 eV (under 1%). Faces of nearly the same energy can have very different barriers, and the search can miss a lower one. Between HfO₂, Hf₀.₅Zr₀.₅O₂ and ZrO₂ on one electrode, beyond the usual shift between those films, 30% of the barriers differed by over 0.25 eV (14% of their mean), and the worst by 2.5 eV, which can reverse the change on switching. So such a difference may come from the face that was found, and not from the film or electrode."], "members": [{"member": "6 cation planes", "note": "It has doubts on a distorted electrode.", "HSE06's edges on r²SCAN+rVV10's line-up": 2.45}, {"member": "8 cation planes", "note": "It has doubts on a distorted electrode.", "HSE06's edges on r²SCAN+rVV10's line-up": 2.44}, {"member": "10 cation planes", "note": "It has doubts on a distorted electrode.", "HSE06's edges on r²SCAN+rVV10's line-up": 2.43}, {"member": "12 cation planes", "note": "It has doubts on a distorted electrode.", "HSE06's edges on r²SCAN+rVV10's line-up": 2.44}]}, {"quantity": "the electron barrier at the top electrode, with the polarisation pointing towards it, in eV", "methods_and_checks": ["Each is a shorted, periodic stack at 0 K, relaxed in r²SCAN+rVV10 in VASP from one domain, with interfaces that the learned potential PET-MAD proposed. The other methods are single points on that structure. The electrodes are strained onto the film, by amounts and in cells that can differ between members. An alloy is one ordered arrangement. A stack with an electrode of pure Fe, Co or Ni has collinear spin, and any other has no spin, even if it's magnetic. A barrier is the distance from the Fermi level to the film's band edge, extrapolated to its outermost cations along the straight line of the electrostatic potential at its middle's atoms, whose slope is the field. In a polar (001) fluorite that line is fitted with a tail from each face, which falls to 31% a plane, so its field is the one that the middle would have without the faces' distortions. These ideal interfaces miss our marks against measured ones, which are rough, oxidised and full of defects. Our 52 barriers with HSE06's edges are a mean of 0.6 eV (28%) off, counting three that we couldn't calculate as wholly wrong, and their changes between electrodes 0.47 eV (94%), with 71% of signs right. In GaN the Fermi level always came out too near the valence band, by up to 1.2 eV. In our own tests, HSE06 in the whole stack differed from its edges alone by a mean of 0.15 eV, and by up to 0.7 (25%). An electrode twice as thick moved two stacks' barriers by up to 0.07 eV (3%), and Quantum ESPRESSO matched VASP's PBEsol barriers to a mean of 0.01 eV (under 1%). Faces of nearly the same energy can have very different barriers, and the search can miss a lower one. Between HfO₂, Hf₀.₅Zr₀.₅O₂ and ZrO₂ on one electrode, beyond the usual shift between those films, 30% of the barriers differed by over 0.25 eV (14% of their mean), and the worst by 2.5 eV, which can reverse the change on switching. So such a difference may come from the face that was found, and not from the film or electrode."], "members": [{"member": "6 cation planes", "note": "It has doubts on a distorted electrode.", "r²SCAN+rVV10": 2.36, "PBEsol": 1.91, "LDA": 1.98, "RPBE": 2.01, "TASK": 3.15}, {"member": "8 cation planes", "note": "It has doubts on a distorted electrode.", "r²SCAN+rVV10": 2.35, "PBEsol": 1.89, "LDA": 1.97, "RPBE": 2.0, "TASK": 3.14}, {"member": "10 cation planes", "note": "It has doubts on a distorted electrode.", "r²SCAN+rVV10": 2.33, "PBEsol": 1.88, "LDA": 1.95, "RPBE": 1.98, "TASK": 3.12}, {"member": "12 cation planes", "note": "It has doubts on a distorted electrode.", "r²SCAN+rVV10": 2.35, "PBEsol": 1.9, "LDA": 1.97, "RPBE": 2.0, "TASK": 3.13}], "agreement": {"margin": 0.05, "all methods": {"on_each_member's_sign": {"agree": 4, "disagree": 0}, "on_each_pair's_order": {"agree": 0, "disagree": 0, "too_close_to_tell": 6}}, "PBEsol against r²SCAN+rVV10": {"on_each_member's_sign": {"agree": 4, "disagree": 0}, "on_each_pair's_order": {"agree": 0, "disagree": 0, "too_close_to_tell": 6}, "mean_difference": -0.453, "mean_absolute_difference_as_percent_of_the_mean_size": 19.3, "mean_absolute_difference_in_changes_between_members_as_percent_of_their_mean_size": null}, "LDA against r²SCAN+rVV10": {"on_each_member's_sign": {"agree": 4, "disagree": 0}, "on_each_pair's_order": {"agree": 0, "disagree": 0, "too_close_to_tell": 6}, "mean_difference": -0.38, "mean_absolute_difference_as_percent_of_the_mean_size": 16.2, "mean_absolute_difference_in_changes_between_members_as_percent_of_their_mean_size": null}, "RPBE against r²SCAN+rVV10": {"on_each_member's_sign": {"agree": 4, "disagree": 0}, "on_each_pair's_order": {"agree": 0, "disagree": 0, "too_close_to_tell": 6}, "mean_difference": -0.35, "mean_absolute_difference_as_percent_of_the_mean_size": 14.9, "mean_absolute_difference_in_changes_between_members_as_percent_of_their_mean_size": null}, "TASK against r²SCAN+rVV10": {"on_each_member's_sign": {"agree": 4, "disagree": 0}, "on_each_pair's_order": {"agree": 0, "disagree": 0, "too_close_to_tell": 6}, "mean_difference": 0.787, "mean_absolute_difference_as_percent_of_the_mean_size": 33.5, "mean_absolute_difference_in_changes_between_members_as_percent_of_their_mean_size": null}}}, {"quantity": "the electron barrier at the top electrode, with the polarisation pointing away from it, with HSE06's band edges, in eV", "methods_and_checks": ["Each is a shorted, periodic stack at 0 K, relaxed in r²SCAN+rVV10 in VASP from one domain, with interfaces that the learned potential PET-MAD proposed. The other methods are single points on that structure. The electrodes are strained onto the film, by amounts and in cells that can differ between members. An alloy is one ordered arrangement. A stack with an electrode of pure Fe, Co or Ni has collinear spin, and any other has no spin, even if it's magnetic. A barrier is the distance from the Fermi level to the film's band edge, extrapolated to its outermost cations along the straight line of the electrostatic potential at its middle's atoms, whose slope is the field. In a polar (001) fluorite that line is fitted with a tail from each face, which falls to 31% a plane, so its field is the one that the middle would have without the faces' distortions. The values with HSE06's edges are r²SCAN+rVV10's, moved by HSE06's shift of the edge in the film's bulk, so for one bulk their changes are r²SCAN+rVV10's own. These ideal interfaces miss our marks against measured ones, which are rough, oxidised and full of defects. Our 52 barriers with HSE06's edges are a mean of 0.6 eV (28%) off, counting three that we couldn't calculate as wholly wrong, and their changes between electrodes 0.47 eV (94%), with 71% of signs right. In GaN the Fermi level always came out too near the valence band, by up to 1.2 eV. In our own tests, HSE06 in the whole stack differed from its edges alone by a mean of 0.15 eV, and by up to 0.7 (25%). An electrode twice as thick moved two stacks' barriers by up to 0.07 eV (3%), and Quantum ESPRESSO matched VASP's PBEsol barriers to a mean of 0.01 eV (under 1%). Faces of nearly the same energy can have very different barriers, and the search can miss a lower one. Between HfO₂, Hf₀.₅Zr₀.₅O₂ and ZrO₂ on one electrode, beyond the usual shift between those films, 30% of the barriers differed by over 0.25 eV (14% of their mean), and the worst by 2.5 eV, which can reverse the change on switching. So such a difference may come from the face that was found, and not from the film or electrode."], "members": [{"member": "6 cation planes", "note": "It has doubts on a distorted electrode.", "HSE06's edges on r²SCAN+rVV10's line-up": 2.35}, {"member": "8 cation planes", "note": "It has doubts on a distorted electrode.", "HSE06's edges on r²SCAN+rVV10's line-up": 2.35}, {"member": "10 cation planes", "note": "It has doubts on a distorted electrode.", "HSE06's edges on r²SCAN+rVV10's line-up": 2.34}, {"member": "12 cation planes", "note": "It has doubts on a distorted electrode.", "HSE06's edges on r²SCAN+rVV10's line-up": 2.33}]}, {"quantity": "the electron barrier at the top electrode, with the polarisation pointing away from it, in eV", "methods_and_checks": ["Each is a shorted, periodic stack at 0 K, relaxed in r²SCAN+rVV10 in VASP from one domain, with interfaces that the learned potential PET-MAD proposed. The other methods are single points on that structure. The electrodes are strained onto the film, by amounts and in cells that can differ between members. An alloy is one ordered arrangement. A stack with an electrode of pure Fe, Co or Ni has collinear spin, and any other has no spin, even if it's magnetic. A barrier is the distance from the Fermi level to the film's band edge, extrapolated to its outermost cations along the straight line of the electrostatic potential at its middle's atoms, whose slope is the field. In a polar (001) fluorite that line is fitted with a tail from each face, which falls to 31% a plane, so its field is the one that the middle would have without the faces' distortions. These ideal interfaces miss our marks against measured ones, which are rough, oxidised and full of defects. Our 52 barriers with HSE06's edges are a mean of 0.6 eV (28%) off, counting three that we couldn't calculate as wholly wrong, and their changes between electrodes 0.47 eV (94%), with 71% of signs right. In GaN the Fermi level always came out too near the valence band, by up to 1.2 eV. In our own tests, HSE06 in the whole stack differed from its edges alone by a mean of 0.15 eV, and by up to 0.7 (25%). An electrode twice as thick moved two stacks' barriers by up to 0.07 eV (3%), and Quantum ESPRESSO matched VASP's PBEsol barriers to a mean of 0.01 eV (under 1%). Faces of nearly the same energy can have very different barriers, and the search can miss a lower one. Between HfO₂, Hf₀.₅Zr₀.₅O₂ and ZrO₂ on one electrode, beyond the usual shift between those films, 30% of the barriers differed by over 0.25 eV (14% of their mean), and the worst by 2.5 eV, which can reverse the change on switching. So such a difference may come from the face that was found, and not from the film or electrode."], "members": [{"member": "6 cation planes", "note": "It has doubts on a distorted electrode.", "r²SCAN+rVV10": 2.26, "PBEsol": 1.83, "LDA": 1.91, "RPBE": 1.92, "TASK": 3.0}, {"member": "8 cation planes", "note": "It has doubts on a distorted electrode.", "r²SCAN+rVV10": 2.25, "PBEsol": 1.82, "LDA": 1.9, "RPBE": 1.92, "TASK": 2.99}, {"member": "10 cation planes", "note": "It has doubts on a distorted electrode.", "r²SCAN+rVV10": 2.25, "PBEsol": 1.81, "LDA": 1.9, "RPBE": 1.91, "TASK": 2.98}, {"member": "12 cation planes", "note": "It has doubts on a distorted electrode.", "r²SCAN+rVV10": 2.23, "PBEsol": 1.8, "LDA": 1.88, "RPBE": 1.9, "TASK": 2.96}], "agreement": {"margin": 0.05, "all methods": {"on_each_member's_sign": {"agree": 4, "disagree": 0}, "on_each_pair's_order": {"agree": 0, "disagree": 0, "too_close_to_tell": 6}}, "PBEsol against r²SCAN+rVV10": {"on_each_member's_sign": {"agree": 4, "disagree": 0}, "on_each_pair's_order": {"agree": 0, "disagree": 0, "too_close_to_tell": 6}, "mean_difference": -0.432, "mean_absolute_difference_as_percent_of_the_mean_size": 19.2, "mean_absolute_difference_in_changes_between_members_as_percent_of_their_mean_size": null}, "LDA against r²SCAN+rVV10": {"on_each_member's_sign": {"agree": 4, "disagree": 0}, "on_each_pair's_order": {"agree": 0, "disagree": 0, "too_close_to_tell": 6}, "mean_difference": -0.35, "mean_absolute_difference_as_percent_of_the_mean_size": 15.6, "mean_absolute_difference_in_changes_between_members_as_percent_of_their_mean_size": null}, "RPBE against r²SCAN+rVV10": {"on_each_member's_sign": {"agree": 4, "disagree": 0}, "on_each_pair's_order": {"agree": 0, "disagree": 0, "too_close_to_tell": 6}, "mean_difference": -0.335, "mean_absolute_difference_as_percent_of_the_mean_size": 14.9, "mean_absolute_difference_in_changes_between_members_as_percent_of_their_mean_size": null}, "TASK against r²SCAN+rVV10": {"on_each_member's_sign": {"agree": 4, "disagree": 0}, "on_each_pair's_order": {"agree": 0, "disagree": 0, "too_close_to_tell": 6}, "mean_difference": 0.735, "mean_absolute_difference_as_percent_of_the_mean_size": 32.7, "mean_absolute_difference_in_changes_between_members_as_percent_of_their_mean_size": null}}}, {"quantity": "the upward polarisation in the film's middle, as a share of the bulk's at the same strain, after relaxing from the upward state", "methods_and_checks": ["Each is a shorted, periodic stack at 0 K, relaxed in r²SCAN+rVV10 in VASP from one domain, with interfaces that the learned potential PET-MAD proposed. The other methods are single points on that structure. The electrodes are strained onto the film, by amounts and in cells that can differ between members. An alloy is one ordered arrangement. A stack with an electrode of pure Fe, Co or Ni has collinear spin, and any other has no spin, even if it's magnetic. The barriers' changes on switching also miss our mark. Eight are a mean of 0.7 eV (130%) from measured ones, which is worse than guessing no change. SrRuO₃'s screening length on BaTiO₃ is 2.1 and 3.4 times two measured ones. An electrode twice as thick moved two stacks' changes by 0.05 eV (14 and 10%). Faces of nearly the same energy can have very different barriers, and the search can miss a lower one. Between HfO₂, Hf₀.₅Zr₀.₅O₂ and ZrO₂ on one electrode, beyond the usual shift between those films, 30% of the barriers differed by over 0.25 eV (14% of their mean), and the worst by 2.5 eV, which can reverse the change on switching. So such a difference may come from the face that was found, and not from the film or electrode."], "members": [{"member": "6 cation planes", "note": "It has doubts on a distorted electrode.", "r²SCAN+rVV10": 1.0}, {"member": "8 cation planes", "note": "It has doubts on a distorted electrode.", "r²SCAN+rVV10": 1.0}, {"member": "10 cation planes", "note": "It has doubts on a distorted electrode.", "r²SCAN+rVV10": 1.0}, {"member": "12 cation planes", "note": "It has doubts on a distorted electrode.", "r²SCAN+rVV10": 1.0}]}, {"quantity": "the top electrode's electron barrier with the polarisation pointing away from it, less that with it pointing towards it, in eV", "methods_and_checks": ["Each is a shorted, periodic stack at 0 K, relaxed in r²SCAN+rVV10 in VASP from one domain, with interfaces that the learned potential PET-MAD proposed. The other methods are single points on that structure. The electrodes are strained onto the film, by amounts and in cells that can differ between members. An alloy is one ordered arrangement. A stack with an electrode of pure Fe, Co or Ni has collinear spin, and any other has no spin, even if it's magnetic. A barrier is the distance from the Fermi level to the film's band edge, extrapolated to its outermost cations along the straight line of the electrostatic potential at its middle's atoms, whose slope is the field. In a polar (001) fluorite that line is fitted with a tail from each face, which falls to 31% a plane, so its field is the one that the middle would have without the faces' distortions. A cubic electrode on a perovskite starts from one registry in both polarities, and otherwise each polarity has its own lowest interfaces. A change in their bonding can outweigh the imperfect screening, and reverse the sign. The barriers' changes on switching also miss our mark. Eight are a mean of 0.7 eV (130%) from measured ones, which is worse than guessing no change. SrRuO₃'s screening length on BaTiO₃ is 2.1 and 3.4 times two measured ones. An electrode twice as thick moved two stacks' changes by 0.05 eV (14 and 10%). Faces of nearly the same energy can have very different barriers, and the search can miss a lower one. Between HfO₂, Hf₀.₅Zr₀.₅O₂ and ZrO₂ on one electrode, beyond the usual shift between those films, 30% of the barriers differed by over 0.25 eV (14% of their mean), and the worst by 2.5 eV, which can reverse the change on switching. So such a difference may come from the face that was found, and not from the film or electrode."], "members": [{"member": "6 cation planes", "note": "It has doubts on a distorted electrode.", "r²SCAN+rVV10": -0.1, "PBEsol": -0.08, "LDA": -0.07, "RPBE": -0.09, "TASK": -0.15}, {"member": "8 cation planes", "note": "It has doubts on a distorted electrode.", "r²SCAN+rVV10": -0.09, "PBEsol": -0.07, "LDA": -0.06, "RPBE": -0.08, "TASK": -0.15}, {"member": "10 cation planes", "note": "It has doubts on a distorted electrode.", "r²SCAN+rVV10": -0.09, "PBEsol": -0.07, "LDA": -0.06, "RPBE": -0.07, "TASK": -0.14}, {"member": "12 cation planes", "note": "It has doubts on a distorted electrode.", "r²SCAN+rVV10": -0.11, "PBEsol": -0.1, "LDA": -0.08, "RPBE": -0.1, "TASK": -0.17}], "agreement": {"margin": 0.05, "all methods": {"on_each_member's_sign": {"agree": 4, "disagree": 0}, "on_each_pair's_order": {"agree": 0, "disagree": 0, "too_close_to_tell": 6}}, "PBEsol against r²SCAN+rVV10": {"on_each_member's_sign": {"agree": 4, "disagree": 0}, "on_each_pair's_order": {"agree": 0, "disagree": 0, "too_close_to_tell": 6}, "mean_difference": 0.0175, "mean_absolute_difference_as_percent_of_the_mean_size": 17.9, "mean_absolute_difference_in_changes_between_members_as_percent_of_their_mean_size": null}, "LDA against r²SCAN+rVV10": {"on_each_member's_sign": {"agree": 4, "disagree": 0}, "on_each_pair's_order": {"agree": 0, "disagree": 0, "too_close_to_tell": 6}, "mean_difference": 0.03, "mean_absolute_difference_as_percent_of_the_mean_size": 30.8, "mean_absolute_difference_in_changes_between_members_as_percent_of_their_mean_size": null}, "RPBE against r²SCAN+rVV10": {"on_each_member's_sign": {"agree": 4, "disagree": 0}, "on_each_pair's_order": {"agree": 0, "disagree": 0, "too_close_to_tell": 6}, "mean_difference": 0.0125, "mean_absolute_difference_as_percent_of_the_mean_size": 12.8, "mean_absolute_difference_in_changes_between_members_as_percent_of_their_mean_size": null}, "TASK against r²SCAN+rVV10": {"on_each_member's_sign": {"agree": 4, "disagree": 0}, "on_each_pair's_order": {"agree": 0, "disagree": 0, "too_close_to_tell": 6}, "mean_difference": -0.055, "mean_absolute_difference_as_percent_of_the_mean_size": 56.4, "mean_absolute_difference_in_changes_between_members_as_percent_of_their_mean_size": null}}}, {"quantity": "the top electrode's effective screening length, in Å", "methods_and_checks": ["Each is a shorted, periodic stack at 0 K, relaxed in r²SCAN+rVV10 in VASP from one domain, with interfaces that the learned potential PET-MAD proposed. The other methods are single points on that structure. The electrodes are strained onto the film, by amounts and in cells that can differ between members. An alloy is one ordered arrangement. A stack with an electrode of pure Fe, Co or Ni has collinear spin, and any other has no spin, even if it's magnetic. A barrier is the distance from the Fermi level to the film's band edge, extrapolated to its outermost cations along the straight line of the electrostatic potential at its middle's atoms, whose slope is the field. In a polar (001) fluorite that line is fitted with a tail from each face, which falls to 31% a plane, so its field is the one that the middle would have without the faces' distortions. The effective screening length is ε₀ times the barrier's change on switching, over the displacement field's. A cubic electrode on a perovskite starts from one registry in both polarities, and otherwise each polarity has its own lowest interfaces. A change in their bonding can outweigh the imperfect screening, and reverse the sign. The barriers' changes on switching also miss our mark. Eight are a mean of 0.7 eV (130%) from measured ones, which is worse than guessing no change. SrRuO₃'s screening length on BaTiO₃ is 2.1 and 3.4 times two measured ones. An electrode twice as thick moved two stacks' changes by 0.05 eV (14 and 10%). Faces of nearly the same energy can have very different barriers, and the search can miss a lower one. Between HfO₂, Hf₀.₅Zr₀.₅O₂ and ZrO₂ on one electrode, beyond the usual shift between those films, 30% of the barriers differed by over 0.25 eV (14% of their mean), and the worst by 2.5 eV, which can reverse the change on switching. So such a difference may come from the face that was found, and not from the film or electrode."], "members": [{"member": "6 cation planes", "note": "It has doubts on a distorted electrode.", "r²SCAN+rVV10": -0.003}, {"member": "8 cation planes", "note": "It has doubts on a distorted electrode.", "r²SCAN+rVV10": -0.003}, {"member": "10 cation planes", "note": "It has doubts on a distorted electrode.", "r²SCAN+rVV10": -0.003}, {"member": "12 cation planes", "note": "It has doubts on a distorted electrode.", "r²SCAN+rVV10": -0.004}]}, {"quantity": "the field along the polarisation, in MV/cm", "methods_and_checks": ["Each is a shorted, periodic stack at 0 K, relaxed in r²SCAN+rVV10 in VASP from one domain, with interfaces that the learned potential PET-MAD proposed. The other methods are single points on that structure. The electrodes are strained onto the film, by amounts and in cells that can differ between members. An alloy is one ordered arrangement. A stack with an electrode of pure Fe, Co or Ni has collinear spin, and any other has no spin, even if it's magnetic. A barrier is the distance from the Fermi level to the film's band edge, extrapolated to its outermost cations along the straight line of the electrostatic potential at its middle's atoms, whose slope is the field. In a polar (001) fluorite that line is fitted with a tail from each face, which falls to 31% a plane, so its field is the one that the middle would have without the faces' distortions. A cubic electrode on a perovskite starts from one registry in both polarities, and otherwise each polarity has its own lowest interfaces. A change in their bonding can outweigh the imperfect screening, and reverse the sign. The barriers' changes on switching also miss our mark. Eight are a mean of 0.7 eV (130%) from measured ones, which is worse than guessing no change. SrRuO₃'s screening length on BaTiO₃ is 2.1 and 3.4 times two measured ones. An electrode twice as thick moved two stacks' changes by 0.05 eV (14 and 10%). Faces of nearly the same energy can have very different barriers, and the search can miss a lower one. Between HfO₂, Hf₀.₅Zr₀.₅O₂ and ZrO₂ on one electrode, beyond the usual shift between those films, 30% of the barriers differed by over 0.25 eV (14% of their mean), and the worst by 2.5 eV, which can reverse the change on switching. So such a difference may come from the face that was found, and not from the film or electrode."], "members": [{"member": "6 cation planes", "note": "It has doubts on a distorted electrode.", "r²SCAN+rVV10": 0.81, "PBEsol": 0.65, "LDA": 0.59, "RPBE": 0.71, "TASK": 1.2}, {"member": "8 cation planes", "note": "It has doubts on a distorted electrode.", "r²SCAN+rVV10": 0.54, "PBEsol": 0.41, "LDA": 0.37, "RPBE": 0.45, "TASK": 0.86}, {"member": "10 cation planes", "note": "It has doubts on a distorted electrode.", "r²SCAN+rVV10": 0.38, "PBEsol": 0.31, "LDA": 0.26, "RPBE": 0.33, "TASK": 0.63}, {"member": "12 cation planes", "note": "It has doubts on a distorted electrode.", "r²SCAN+rVV10": 0.41, "PBEsol": 0.35, "LDA": 0.3, "RPBE": 0.36, "TASK": 0.63}], "agreement": {"margin": 0.3, "all methods": {"on_each_member's_sign": {"agree": 2, "disagree": 0, "too_close_to_tell": 2}, "on_each_pair's_order": {"agree": 1, "disagree": 0, "too_close_to_tell": 5}}, "PBEsol against r²SCAN+rVV10": {"on_each_member's_sign": {"agree": 4, "disagree": 0}, "on_each_pair's_order": {"agree": 1, "disagree": 0, "too_close_to_tell": 5}, "mean_difference": -0.105, "mean_absolute_difference_as_percent_of_the_mean_size": 19.6, "mean_absolute_difference_in_changes_between_members_as_percent_of_their_mean_size": null}, "LDA against r²SCAN+rVV10": {"on_each_member's_sign": {"agree": 2, "disagree": 0, "too_close_to_tell": 2}, "on_each_pair's_order": {"agree": 1, "disagree": 0, "too_close_to_tell": 5}, "mean_difference": -0.155, "mean_absolute_difference_as_percent_of_the_mean_size": 29.0, "mean_absolute_difference_in_changes_between_members_as_percent_of_their_mean_size": null}, "RPBE against r²SCAN+rVV10": {"on_each_member's_sign": {"agree": 4, "disagree": 0}, "on_each_pair's_order": {"agree": 2, "disagree": 0, "too_close_to_tell": 4}, "mean_difference": -0.0725, "mean_absolute_difference_as_percent_of_the_mean_size": 13.6, "mean_absolute_difference_in_changes_between_members_as_percent_of_their_mean_size": null}, "TASK against r²SCAN+rVV10": {"on_each_member's_sign": {"agree": 4, "disagree": 0}, "on_each_pair's_order": {"agree": 2, "disagree": 0, "too_close_to_tell": 4}, "mean_difference": 0.295, "mean_absolute_difference_as_percent_of_the_mean_size": 55.1, "mean_absolute_difference_in_changes_between_members_as_percent_of_their_mean_size": null}}}]}